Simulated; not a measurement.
{"property": "how strain changes a point defect's energies", "host": "bcc Ta", "formula": "Ta", "defect": "Pd on a site of Ta", "symbol": "Pd_Ta", "method": "Plane-wave PAW DFT, in a supercell of 128 sites with 6×6×6 k-points, Methfessel–Paxton smearing of 0.2 eV and the defect's own symmetry, at 0 K and without vibrations, dispersion or spin–orbit coupling. It started on that site and was rattled and relaxed, and no other site was searched. PBEsol relaxed the atoms to 0.005 eV/Å without strain, and to 0.01 at each strain of the series. r²SCAN and RPBE each moved the atoms again, without strain. Each method has its own lattice and elastic constants, and its cutoff's middle is 390 eV in PBEsol, 450 eV in r²SCAN and 390 eV in RPBE. Each relaxed cell was searched for lower electronic states of that symmetry. A strained one starts from the unstrained structure and magnetic order, so another form may come lower under strain. Dipoles come from the stress less the perfect supercell's, averaged over the defect's own symmetry.", "known_error": "On about 4×4×4 k-points the main method (PBEsol, or RPBE in Fe, Co and Ni) missed 63 measured volumes of solutes and vacancies in elemental metals by just over 25% of their mean size on average, with every clear sign right, which narrowly fails a mark that was set beforehand. It was worst in iron and for both vacancies that were checked, whose contractions came out about twice the measured ones. No compound was checked. The series' departures from straight lines depend on the k-mesh, and are unsure.", "definitions": "Strain and stress are positive in tension. The conventional cell's a lies along x and its b in the plane of x and y, and tensors are listed as xx, yy, zz, yz, xz and xy. The elastic dipole is minus the formation energy's slope in the strain, with the atoms' chemical potentials fixed. The relaxation volume is that energy's slope in the pressure, where 1 Å³ is 6.24 meV/GPa. It's the crystal's change of volume at a fixed number of sites. An atom's listed neighbours are only its nearest, and may leave out bonds that are over about a tenth longer. Under biaxial strain the crystal is a film on the named plane with a free face, and under uniaxial stress a bar along the named direction with free sides, both by linear elasticity.", "notes": [], "host_crystal": {"space_group": "Im-3m", "a_b_c_Å": {"PBEsol": [3.281, 3.281, 3.281], "r²SCAN": [3.304, 3.304, 3.304], "RPBE": [3.339, 3.339, 3.339]}, "volume_per_atom_Å3": {"PBEsol": 17.65, "r²SCAN": 18.04, "RPBE": 18.61}, "bulk_modulus_GPa": {"PBEsol": 206, "r²SCAN": 201, "RPBE": 186}, "elastic_constants_in_PBEsol_GPa": {"C11": 286, "C12": 166, "C44": 77}}, "structure_in_PBEsol": {"point_group_within_0.04_Å": "m-3m", "in_words": "One Pd has 8 Ta at 2.84 Å, and lies on a site of Ta, which in the perfect crystal has 8 neighbours at a mean 2.84 Å.", "nearest_atoms_Å": ["Pd 0.00 0.00 0.00", "Ta 1.64 1.64 -1.64", "Ta -1.64 -1.64 1.64", "Ta -1.64 -1.64 -1.64", "Ta -1.64 1.64 -1.64", "Ta 1.64 1.64 1.64", "Ta 1.64 -1.64 -1.64", "Ta 1.64 -1.64 1.64", "Ta -1.64 1.64 1.64"]}, "Bader_charges_and_volumes_in_PBEsol": "Pd -1.21 e and 19.5 Å³", "elastic_dipole_eV": {"PBEsol": [-4.7, -4.7, -4.7, 0.0, 0.0, 0.0], "r²SCAN": [-5.0, -5.0, -5.0, 0.0, 0.0, 0.0], "RPBE": [-4.2, -4.2, -4.2, 0.0, 0.0, 0.0]}, "relaxation_volume_Å3": {"PBEsol": -3.7, "r²SCAN": -4.0, "RPBE": -3.6}, "slopes_of_the_formation_energy": {"meV_per_%_of_biaxial_strain": {"(1 1 0)": {"PBEsol": 45, "r²SCAN": 48, "RPBE": 42}}, "meV_per_%_of_strain_under_uniaxial_stress": {"[1 0 0]": {"PBEsol": 12, "r²SCAN": 13, "RPBE": 10}}}, "agreement_of_the_methods": "Each of the defect's volumes and slopes has 3 methods. Of the 3 that aren't close to zero, they agree on every sign, and their range is a median 13% of the largest size.", "series_in_PBEsol": {"hydrostatic_pressure": {"volume_change_%": [-1.5, 0.0, 1.5], "pressure_GPa": [3.18, 0.0, -3.0], "defect": {"change_in_formation_energy_meV": [-72, 0, 69], "mean_distance_from_Pd_to_its_8_nearest_Ta_Å": [2.828, 2.844, 2.86]}}, "biaxial_strain_on_(1 1 0)": {"strain_%": [-2.0, -1.0, 0.0, 1.0, 2.0], "stress_GPa": [-6.45, -3.11, 0.0, 2.81, 5.25], "volume_change_per_unit_strain": 0.96, "defect": {"change_in_formation_energy_meV": [-99, -48, 0, 42, 80], "mean_distance_from_Pd_to_its_8_nearest_Ta_Å": [2.823, 2.834, 2.844, 2.854, 2.864]}}, "uniaxial_stress_along_[1 0 0]": {"strain_%": [-1.0, 0.0, 1.0], "stress_GPa": [-1.66, 0.0, 1.61], "volume_change_per_unit_strain": 0.26, "defect": {"change_in_formation_energy_meV": [-13, 0, 11], "mean_distance_from_Pd_to_its_8_nearest_Ta_Å": [2.841, 2.844, 2.847]}}}, "run_times": ["PBEsol relaxation, in the DFT code (128 atoms): 116 s on 32 vCPUs (Intel Xeon).", "PBEsol relaxation and search for lower states of the perfect supercell, in the DFT code (128 atoms): 123 s on 32 vCPUs (AMD EPYC).", "PBEsol relaxation and search for lower states, in the DFT code (128 atoms): 873 s on 32 vCPUs (AMD EPYC).", "PBEsol relaxations and searches for lower states under strain of the perfect supercell, in the DFT code, 3 runs (128 atoms): 315 to 1,614 s each on 32 vCPUs (AMD EPYC).", "PBEsol relaxations and searches for lower states under strain, in the DFT code, 3 runs (128 atoms): 1,490 to 3,492 s each on 32 vCPUs (Intel Xeon).", "r²SCAN relaxation and search for lower states of the perfect supercell, in the DFT code (128 atoms): 304 s on 32 vCPUs (AMD EPYC).", "r²SCAN relaxation and search for lower states, in the DFT code (128 atoms): 996 s on 32 vCPUs (AMD EPYC).", "RPBE relaxation and search for lower states of the perfect supercell, in the DFT code (128 atoms): 116 s on 32 vCPUs (AMD EPYC).", "RPBE relaxation and search for lower states, in the DFT code (128 atoms): 692 s on 32 vCPUs (AMD EPYC)."]}